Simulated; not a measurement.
{"material": "LaScO₃/KNbO₃ on NdScO₃(001)", "family": "junctions of perovskite oxides", "design": {"substrate": "NdScO3", "face": "001", "first": "LaScO3", "second": "KNbO3"}, "junction": "LaScO₃/KNbO₃ on NdScO₃(001)", "structure": "perovskite", "substrate": "NdScO₃", "face": "(001)", "method": {"program": "dft", "version": "0.2.0 for most permittivities and relaxations of superlattices", "settings": "PAW at 520 eV. Each layer is relaxed in r²SCAN as a strained bulk crystal. Its band edges are those of a dielectric-dependent hybrid, which is PBE0 with its share of exact exchange set once to the inverse of the layer's electronic permittivity in r²SCAN. r²SCAN adds the shifts from a finer k-mesh and from spin–orbit coupling. The potentials at the atoms of an r²SCAN superlattice line up the two layers, whose middles are held while the interfaces relax, and the barriers are the mean of its two interfaces'."}, "check_against_measurements": {"summary": "The barrier for holes was compared with five measured junctions (Schafranek et al., 2011; Treske et al., 2015; Baniecki et al., 2017; Kim et al., 2019; Hoffmann et al., 2026), which are too few for a verdict. Two of the five are photoemission values that their authors think 0.3 and 0.4 eV too small, and two more junctions were left out since laboratories disagree. Its mean error was 0.58 eV in a value, more than the measured values' mean size of 0.34 eV, and 0.43 eV in a change between two junctions, which beats predicting no change (0.73 eV) only through one of the five. Two barriers calculated as 1.1 eV were measured as 0.16 and 0.30 eV, and one calculated as −0.54 eV as 0.15 eV. HSE06, which hadn't been chosen beforehand, did better on the same five, with 0.37 eV in a value and 0.16 eV in a change. The barrier for electrons did worse than predicting no change, with a mean error of 1.2 eV on six junctions, whose values were derived from valence offsets and gaps, or from tunnelling fits that their authors call underestimates (Kim et al., 2017 and 2019; Cho et al., 2021). Alloys and the gaps are unchecked.", "properties": {"barrier for holes": {"bar": "missed, with too few cases, an error in a change of 0.43 eV, against a bar of 0.35 and 0.73 for predicting no change, and an error in a value of 0.58 eV, against a bar of 0.17", "least_change_taken_as_resolved": "0.75 eV"}}, "failed": {"barrier for electrons": "an error in a change of 0.83 eV, against a bar of 0.13 and 0.27 for predicting no change"}}, "warnings": "An alloy is one small ordered cell, the interfaces are undoped, and the atoms don't vibrate. Whether a layer could be grown, or would relax its strain, separate or take another structure, is untested. Each bulk layer keeps a centre of inversion, so a ferroelectric is calculated unpolarised. The superlattice's free planes can polarise. In five junctions with a titanate, barring their moves in the plane changed the r²SCAN line-up by up to 0.05 eV. Relaxed in the DFT code's r²SCAN, eleven alloys' lattice constants lay from 0.1% below to 0.8% above the interpolated ones, so an alloy's strains can be out by that much. Two B cations in equal amounts are in rock-salt order, whose gap may be far from a random alloy's. The layers share an AO plane at one interface and a BO₂ plane at the other, and the barriers are the mean of the two. Those planes leave no charge even where the cations' valences differ, so any electron gas is left out.", "definitions": "The barrier for electrons is the second layer's conduction edge less the first's, and that for holes is the first's valence edge less the second's. Of the four methods, the last is the result, and the only one that the check against measurements speaks of. The substrate only sets the lattice in the plane. Strain is positive under tension, against a lattice that in an alloy is interpolated linearly between calculated ones.", "barriers_from_the_first_layer_into_the_second_eV": {"r²SCAN": {"electrons": -2.613, "holes": 0.064}, "HSE06": {"electrons": -3.069, "holes": 0.06}, "dielectric-dependent hybrid": {"electrons": -3.112, "holes": -0.176}, "that hybrid with spin–orbit coupling": {"electrons": -3.156, "holes": -0.172}}, "calculated_alignment": "straddling (type I)", "layers": [{"material": "LaScO₃", "is_an_ordered_model_of_an_alloy": false, "strains_along_the_cell_vectors_in_the_plane_percent": [-0.87, -0.87], "principal_strains_in_the_plane_percent": [-0.87, -0.87], "strain_along_the_growth_percent": 0.62, "mean_bonds_A": {"Sc–O": 2.096}, "mean_B_O_B_angles_degrees": {"in the plane": 149.0, "across the plane": 148.7}, "electronic_permittivity_r2scan": 4.64, "share_of_exact_exchange": 0.215, "orbitals_of_the_edges_r2scan": {"valence": {"O 2p": 0.96, "La 5p": 0.011, "La 5d": 0.019, "La 4f": 0.006}, "conduction": {"O 2p": 0.024, "Sc 3d": 0.631, "La 5d": 0.103, "La 4f": 0.242}}, "gap_eV": {"r²SCAN": 4.462, "HSE06": 5.799, "dielectric-dependent hybrid": 6.185, "that hybrid with spin–orbit coupling": 6.184}, "structure_before_relaxing_A": {"symbols": ["O", "O", "O", "O", "O", "O", "O", "O", "O", "O", "O", "O", "Sc", "Sc", "Sc", "Sc", "La", "La", "La", "La"], "cell": [[5.683, 0.0, 0.0], [0.0, 5.683, 0.0], [0.0, 0.0, 8.149721]], "positions": [[1.278675, 1.562825, -0.20376], [4.120175, 1.278675, 0.20376], [1.562825, 4.404325, -0.20376], [4.404325, 4.120175, 0.20376], [0.284126, 0.0, 2.03743], [2.557374, 2.8415, 2.03743], [1.278675, 1.562825, 4.278621], [4.120175, 1.278675, 3.8711], [1.562825, 4.404325, 4.278621], [4.404325, 4.120175, 3.8711], [-0.284126, 0.0, 6.112291], [3.125626, 2.8415, 6.112291], [0.0, 0.0, 0.0], [2.8415, 2.8415, 0.0], [0.0, 0.0, 4.074861], [2.8415, 2.8415, 4.074861], [2.8415, 0.0, 2.03743], [0.0, 2.8415, 2.03743], [2.8415, 0.0, 6.112291], [0.0, 2.8415, 6.112291]]}, "structure_after_relaxing_A": {"symbols": ["O", "O", "O", "O", "O", "O", "O", "O", "O", "O", "O", "O", "Sc", "Sc", "Sc", "Sc", "La", "La", "La", "La"], "cell": [[5.683, 0.0, 0.0], [0.0, 5.683, 0.0], [0.0, 0.0, 8.156985]], "positions": [[1.167808, 1.678705, 7.732001], [4.009308, 1.162795, 0.424984], [1.673692, 4.520205, 7.732001], [4.515192, 4.004295, 0.424984], [0.547895, 0.162276, 2.039246], [2.293605, 3.003776, 2.039246], [1.167808, 1.678705, 4.503476], [4.009308, 1.162795, 3.653509], [1.673692, 4.520205, 4.503476], [4.515192, 4.004295, 3.653509], [5.135105, -0.162276, 6.117739], [3.389395, 2.679224, 6.117739], [0.0, 0.0, -0.0], [2.8415, 2.8415, -0.0], [0.0, -0.0, 4.078493], [2.8415, 2.8415, 4.078493], [2.89912, -0.222141, 2.039246], [-0.05762, 2.619359, 2.039246], [2.78388, 0.222141, 6.117739], [0.05762, 3.063641, 6.117739]]}}, {"material": "KNbO₃", "is_an_ordered_model_of_an_alloy": false, "strains_along_the_cell_vectors_in_the_plane_percent": [0.55, 0.55], "principal_strains_in_the_plane_percent": [0.55, 0.55], "strain_along_the_growth_percent": -0.2, "mean_bonds_A": {"Nb–O": 2.004}, "mean_B_O_B_angles_degrees": {"in the plane": 180.0, "across the plane": 180.0}, "electronic_permittivity_r2scan": 5.76, "share_of_exact_exchange": 0.174, "orbitals_of_the_edges_r2scan": {"valence": {"O 2p": 1.0}, "conduction": {"Nb 4d": 1.0}}, "gap_eV": {"r²SCAN": 1.913, "HSE06": 2.79, "dielectric-dependent hybrid": 2.897, "that hybrid with spin–orbit coupling": 2.856}, "structure_before_relaxing_A": {"symbols": ["O", "O", "O", "O", "O", "O", "O", "O", "O", "O", "O", "O", "Nb", "Nb", "Nb", "Nb", "K", "K", "K", "K"], "cell": [[5.683, 0.0, 0.0], [0.0, 5.683, 0.0], [0.0, 0.0, 7.965814]], "positions": [[1.278675, 1.562825, -0.199174], [4.120175, 1.278675, 0.199174], [1.562825, 4.404325, -0.199174], [4.404325, 4.120175, 0.199174], [0.28411, 0.0, 1.991454], [2.55739, 2.8415, 1.991454], [1.278675, 1.562825, 4.182081], [4.120175, 1.278675, 3.783733], [1.562825, 4.404325, 4.182081], [4.404325, 4.120175, 3.783733], [-0.28411, 0.0, 5.974361], [3.12561, 2.8415, 5.974361], [0.0, 0.0, 0.0], [2.8415, 2.8415, 0.0], [0.0, 0.0, 3.982907], [2.8415, 2.8415, 3.982907], [2.8415, 0.0, 1.991454], [0.0, 2.8415, 1.991454], [2.8415, 0.0, 5.974361], [0.0, 2.8415, 5.974361]]}, "structure_after_relaxing_A": {"symbols": ["O", "O", "O", "O", "O", "O", "O", "O", "O", "O", "O", "O", "Nb", "Nb", "Nb", "Nb", "K", "K", "K", "K"], "cell": [[5.683, 0.0, 0.0], [0.0, 5.683, 0.0], [0.0, 0.0, 7.975807]], "positions": [[1.420755, 1.420757, 7.975786], [4.262255, 1.420743, 2.1e-05], [1.420745, 4.262257, 7.975786], [4.262245, 4.262243, 2.1e-05], [2.2e-05, 1.5e-05, 1.993952], [2.841478, 2.841515, 1.993952], [1.420755, 1.420757, 3.987924], [4.262255, 1.420743, 3.987883], [1.420745, 4.262257, 3.987924], [4.262245, 4.262243, 3.987883], [5.682978, -1.5e-05, 5.981855], [2.841522, 2.841485, 5.981855], [-0.0, -0.0, 0.0], [2.8415, 2.8415, 0.0], [-0.0, -0.0, 3.987904], [2.8415, 2.8415, 3.987904], [2.841485, -1e-06, 1.993952], [1.5e-05, 2.841499, 1.993952], [2.841515, 1e-06, 5.981855], [-1.5e-05, 2.841501, 5.981855]]}}], "superlattice": {"thicknesses_A": {"KNbO₃": 21.9, "LaScO₃": 26.5}, "atoms_held": [1, 3, 6, 8, 11, 14, 17, 20, 23, 26, 29, 31, 34, 36, 39, 42, 45, 48, 51, 53, 56, 59, 63, 66, 70, 73, 76, 79, 82, 85, 89, 92, 95, 98, 102, 105, 108, 111, 115, 118], "structure_before_relaxing_A": {"symbols": ["O", "O", "O", "O", "O", "O", "O", "O", "O", "O", "O", "O", "O", "O", "O", "O", "O", "O", "O", "O", "O", "O", "O", "O", "O", "O", "O", "O", "O", "O", "O", "O", "O", "Nb", "Nb", "Nb", "Nb", "Nb", "Nb", "Nb", "Nb", "Nb", "Nb", "Nb", "K", "K", "K", "K", "K", "K", "K", "K", "K", "K", "K", "O", "O", "O", "O", "O", "O", "O", "O", "O", "O", "O", "O", "O", "O", "O", "O", "O", "O", "O", "O", "O", "O", "O", "O", "O", "O", "O", "O", "O", "O", "O", "O", "O", "O", "O", "O", "O", "O", "O", "Sc", "Sc", "Sc", "Sc", "Sc", "Sc", "Sc", "Sc", "Sc", "Sc", "Sc", "Sc", "Sc", "La", "La", "La", "La", "La", "La", "La", "La", "La", "La", "La", "La", "La"], "cell": [[5.683, 0.0, 0.0], [0.0, 5.683, 0.0], [0.0, 0.0, 48.44367]], "positions": [[1.420755, 1.420757, 48.443649], [1.420755, 1.420757, 7.975786], [1.420755, 1.420757, 15.951593], [4.262255, 1.420743, 7.975828], [4.262255, 1.420743, 15.951635], [1.420745, 4.262257, 48.443649], [1.420745, 4.262257, 7.975786], [1.420745, 4.262257, 15.951593], [4.262245, 4.262243, 7.975828], [4.262245, 4.262243, 15.951635], [2.2e-05, 1.5e-05, 1.993952], [2.2e-05, 1.5e-05, 9.969759], [2.2e-05, 1.5e-05, 17.945566], [2.841478, 2.841515, 1.993952], [2.841478, 2.841515, 9.969759], [2.841478, 2.841515, 17.945566], [1.420755, 1.420757, 3.987924], [1.420755, 1.420757, 11.963731], [1.420755, 1.420757, 19.939538], [4.262255, 1.420743, 3.987883], [4.262255, 1.420743, 11.96369], [4.262255, 1.420743, 19.939497], [1.420745, 4.262257, 3.987924], [1.420745, 4.262257, 11.963731], [1.420745, 4.262257, 19.939538], [4.262245, 4.262243, 3.987883], [4.262245, 4.262243, 11.96369], [4.262245, 4.262243, 19.939497], [5.682978, 5.682985, 5.981855], [5.682978, 5.682985, 13.957662], [2.841522, 2.841485, 5.981855], [2.841522, 2.841485, 13.957662], [2.841522, 2.841485, 21.933469], [0.0, 0.0, -0.0], [0.0, 0.0, 7.975807], [0.0, 0.0, 15.951614], [2.8415, 2.8415, 7.975807], [2.8415, 2.8415, 15.951614], [0.0, 0.0, 3.987904], [0.0, 0.0, 11.963711], [0.0, 0.0, 19.939518], [2.8415, 2.8415, 3.987904], [2.8415, 2.8415, 11.963711], [2.8415, 2.8415, 19.939518], [2.841485, 5.682999, 1.993952], [2.841485, 5.682999, 9.969759], [2.841485, 5.682999, 17.945566], [1.5e-05, 2.841499, 1.993952], [1.5e-05, 2.841499, 9.969759], [1.5e-05, 2.841499, 17.945566], [2.841515, 1e-06, 5.981855], [2.841515, 1e-06, 13.957662], [5.682985, 2.841501, 5.981855], [5.682985, 2.841501, 13.957662], [5.682985, 2.841501, 21.933469], [1.167808, 1.678705, 23.547731], [1.167808, 1.678705, 31.704716], [1.167808, 1.678705, 39.861701], [4.009308, 1.162795, 24.397699], [4.009308, 1.162795, 32.554684], [4.009308, 1.162795, 40.711669], [4.009308, 1.162795, 0.424984], [1.673692, 4.520205, 23.547731], [1.673692, 4.520205, 31.704716], [1.673692, 4.520205, 39.861701], [4.515192, 4.004295, 24.397699], [4.515192, 4.004295, 32.554684], [4.515192, 4.004295, 40.711669], [4.515192, 4.004295, 0.424984], [0.547895, 0.162276, 26.011961], [0.547895, 0.162276, 34.168946], [0.547895, 0.162276, 42.325931], [2.293605, 3.003776, 26.011961], [2.293605, 3.003776, 34.168946], [2.293605, 3.003776, 42.325931], [1.167808, 1.678705, 28.476191], [1.167808, 1.678705, 36.633176], [1.167808, 1.678705, 44.790161], [4.009308, 1.162795, 27.626224], [4.009308, 1.162795, 35.783209], [4.009308, 1.162795, 43.940194], [1.673692, 4.520205, 28.476191], [1.673692, 4.520205, 36.633176], [1.673692, 4.520205, 44.790161], [4.515192, 4.004295, 27.626224], [4.515192, 4.004295, 35.783209], [4.515192, 4.004295, 43.940194], [5.135105, 5.520724, 21.933469], [5.135105, 5.520724, 30.090454], [5.135105, 5.520724, 38.247439], [5.135105, 5.520724, 46.404424], [3.389395, 2.679224, 30.090454], [3.389395, 2.679224, 38.247439], [3.389395, 2.679224, 46.404424], [0.0, 0.0, 23.972715], [0.0, 0.0, 32.1297], [0.0, 0.0, 40.286685], [2.8415, 2.8415, 23.972715], [2.8415, 2.8415, 32.1297], [2.8415, 2.8415, 40.286685], [2.8415, 2.8415, -0.0], [0.0, 0.0, 28.051208], [0.0, 0.0, 36.208193], [0.0, 0.0, 44.365178], [2.8415, 2.8415, 28.051208], [2.8415, 2.8415, 36.208193], [2.8415, 2.8415, 44.365178], [2.89912, 5.460859, 26.011961], [2.89912, 5.460859, 34.168946], [2.89912, 5.460859, 42.325931], [5.62538, 2.619359, 26.011961], [5.62538, 2.619359, 34.168946], [5.62538, 2.619359, 42.325931], [2.78388, 0.222141, 21.933469], [2.78388, 0.222141, 30.090454], [2.78388, 0.222141, 38.247439], [2.78388, 0.222141, 46.404424], [0.05762, 3.063641, 30.090454], [0.05762, 3.063641, 38.247439], [0.05762, 3.063641, 46.404424]]}, "structure_after_relaxing_A": {"symbols": ["O", "O", "O", "O", "O", "O", "O", "O", "O", "O", "O", "O", "O", "O", "O", "O", "O", "O", "O", "O", "O", "O", "O", "O", "O", "O", "O", "O", "O", "O", "O", "O", "O", "Nb", "Nb", "Nb", "Nb", "Nb", "Nb", "Nb", "Nb", "Nb", "Nb", "Nb", "K", "K", "K", "K", "K", "K", "K", "K", "K", "K", "K", "O", "O", "O", "O", "O", "O", "O", "O", "O", "O", "O", "O", "O", "O", "O", "O", "O", "O", "O", "O", "O", "O", "O", "O", "O", "O", "O", "O", "O", "O", "O", "O", "O", "O", "O", "O", "O", "O", "O", "Sc", "Sc", "Sc", "Sc", "Sc", "Sc", "Sc", "Sc", "Sc", "Sc", "Sc", "Sc", "Sc", "La", "La", "La", "La", "La", "La", "La", "La", "La", "La", "La", "La", "La"], "cell": [[5.683, 0.0, 0.0], [0.0, 5.683, 0.0], [0.0, 0.0, 48.44367]], "positions": [[1.288552, 1.467151, 47.998899], [1.420755, 1.420757, 7.975786], [1.377309, 1.418046, 15.933351], [4.262255, 1.420743, 7.975828], [4.223199, 1.432959, 15.972895], [1.460583, 4.404683, 47.987559], [1.420745, 4.262257, 7.975786], [1.379892, 4.269167, 15.932674], [4.262245, 4.262243, 7.975828], [4.216818, 4.259487, 15.975752], [0.145637, 0.00501, 1.943656], [2.2e-05, 1.5e-05, 9.969759], [0.042479, -0.010546, 17.948187], [2.768731, 2.849322, 2.053109], [2.841478, 2.841515, 9.969759], [2.742264, 2.827359, 17.942241], [1.448646, 1.415693, 4.028164], [1.420755, 1.420757, 11.963731], [1.429107, 1.375368, 20.100939], [4.31104, 1.403578, 3.950818], [4.262255, 1.420743, 11.96369], [4.229145, 1.380368, 19.835817], [1.446385, 4.266483, 4.030673], [1.420745, 4.262257, 11.963731], [1.481257, 4.314122, 20.097514], [4.311796, 4.280011, 3.951016], [4.262245, 4.262243, 11.96369], [4.266596, 4.244503, 19.838961], [5.677564, 5.683845, 5.976799], [5.682978, 5.682985, 13.957662], [2.878474, 2.842162, 6.007255], [2.841522, 2.841485, 13.957662], [3.062638, 2.736001, 21.837827], [-0.060913, 0.024365, 0.028729], [0.0, 0.0, 7.975807], [0.133796, 0.007638, 15.949635], [2.8415, 2.8415, 7.975807], [2.964871, 2.849628, 15.951707], [-0.115777, -0.00055, 4.026899], [0.0, 0.0, 11.963711], [-0.032559, 0.141542, 19.952489], [2.693107, 2.841316, 3.952211], [2.8415, 2.8415, 11.963711], [2.863992, 3.0019, 19.94376], [2.825767, 5.680705, 2.006991], [2.841485, 5.682999, 9.969759], [2.859927, 5.724819, 17.918497], [-0.059989, 2.836479, 2.0031], [1.5e-05, 2.841499, 9.969759], [0.031715, 2.87797, 17.929858], [2.815883, 7.7e-05, 6.001692], [2.841515, 1e-06, 13.957662], [5.649652, 2.841513, 5.998405], [5.682985, 2.841501, 13.957662], [5.706862, 2.944662, 22.004396], [1.337229, 1.544803, 23.705362], [1.167808, 1.678705, 31.704716], [1.16665, 1.677726, 39.860588], [4.071824, 1.161906, 24.253928], [4.009308, 1.162795, 32.554684], [4.007991, 1.164449, 40.711587], [4.214824, 1.298777, 0.008362], [1.808746, 4.579757, 23.656177], [1.673692, 4.520205, 31.704716], [1.671032, 4.520121, 39.85921], [4.515562, 4.034489, 24.442995], [4.515192, 4.004295, 32.554684], [4.511057, 4.006419, 40.714257], [4.407949, 4.20294, -0.005872], [0.538725, 0.131884, 26.032164], [0.547895, 0.162276, 34.168946], [0.536447, 0.160561, 42.31068], [2.320654, 3.004983, 26.025246], [2.293605, 3.003776, 34.168946], [2.29432, 3.004994, 42.30872], [1.185039, 1.67541, 28.47678], [1.167808, 1.678705, 36.633176], [1.11298, 1.717819, 44.730894], [4.028419, 1.170119, 27.605699], [4.009308, 1.162795, 35.783209], [3.971442, 1.125129, 43.968975], [1.685552, 4.517748, 28.486154], [1.673692, 4.520205, 36.633176], [1.713866, 4.563147, 44.731148], [4.538587, 3.993652, 27.637956], [4.515192, 4.004295, 35.783209], [4.544187, 3.965886, 43.986147], [5.350722, 5.647542, 21.857902], [5.13711, 5.523101, 30.093956], [5.135105, 5.520724, 38.247439], [5.236914, 5.591927, 46.371024], [3.398387, 2.675194, 30.09505], [3.389395, 2.679224, 38.247439], [3.281877, 2.711251, 46.358016], [0.076814, -0.041251, 24.006473], [0.0, 0.0, 32.1297], [-0.005115, -0.000278, 40.276084], [2.837809, 2.849688, 24.014807], [2.8415, 2.8415, 32.1297], [2.841433, 2.841144, 40.276702], [2.834541, 2.880999, -0.022276], [0.008785, -0.002985, 28.055465], [0.0, 0.0, 36.208193], [0.01486, -0.009362, 44.336086], [2.86117, 2.848346, 28.057517], [2.8415, 2.8415, 36.208193], [2.811783, 2.832124, 44.341765], [2.919679, 5.483024, 25.979945], [2.89912, 5.460859, 34.168946], [2.890025, 5.454637, 42.316794], [5.650968, 2.619262, 26.002688], [5.62538, 2.619359, 34.168946], [5.62392, 2.613091, 42.321545], [2.824848, 0.240745, 22.109731], [2.786207, 0.223386, 30.090749], [2.78388, 0.222141, 38.247439], [2.815825, 0.170956, 46.383402], [0.066031, 3.063898, 30.08259], [0.05762, 3.063641, 38.247439], [-0.023198, 2.99757, 46.389431]]}}, "run_times": ["r²SCAN relaxation of a strained layer in the DFT code, 4 runs (20 atoms): 21 to 44 s each on 16 vCPUs (AMD EPYC).", "r²SCAN bands and permittivity of a strained layer in the DFT code, 2 runs (20 atoms): 96 to 143 s each on 16 vCPUs (AMD EPYC, Intel Xeon).", "r²SCAN, HSE06, dielectric-dependent hybrid and spin–orbit levels of a strained layer in the DFT code, 2 runs (20 atoms): 98 to 179 s each on 16 vCPUs (AMD EPYC, Intel Xeon).", "r²SCAN relaxation of the superlattice (120 atoms): 438 s on 16 vCPUs (AMD EPYC)."]}